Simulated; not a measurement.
{"formula": "Nb2Ni2Rh", "space_group": "P4/mbm", "property": "orbital make-up of the electronic states", "method": {"name": "r²SCAN, with Löwdin's projections of the states", "program": "our DFT code", "known_error": "In our tests on 61 crystals, our DFT code and VASP agreed within 0.05 eV on a centre and 1 point on a share nine times in ten, but another choice of orbitals often changes a share by 10 to 60% of itself, and typically moves a centre by 0.1 eV, or by 0.3 for an early metal's d and 0.7 for a metal's p."}, "notes": ["Our DFT code projects the states on free atoms' orbitals, made orthogonal by Löwdin's method, and our own script averages over energy, so counts and shares are approximate.", "A shell's centre is the mean energy of the middle 80% of its filled states, over all its element's atoms, and its marks are the means around their 10% and 90% points. Its count includes its share of the bonds, so a formally empty shell has one too.", "Energies are from the Fermi level, and states are counted down to −12 eV, or −17 for Nb 4d. A shell may have gaps between its marks, so its centre is a mean and needn't be a level. Weight in a distant band can pull a mark far out, and the centre too.", "Densities of states are of both spins, and are converged to about 5%, except beside narrow peaks and in dips. Those at the Fermi level are averaged over about 0.1 eV, so beside a steep edge they take in its tail.", "The rest of the states lies in shells that aren't named, such as most elements' outer s, or in no orbital, as between the atoms. Most metals' empty p shells aren't projected on, so their neighbours' counts and shares take in part of that weight."], "values": {"filled_shells": {"Nb 4d": {"electrons_per_atom": 4.3, "centre_eV": -2.98, "lower_mark_eV": -5.1, "upper_mark_eV": -0.7}, "Ni 3d": {"electrons_per_atom": 8.7, "centre_eV": -2.87, "lower_mark_eV": -4.4, "upper_mark_eV": -1.4}, "Rh 4d": {"electrons_per_atom": 8.2, "centre_eV": -2.93, "lower_mark_eV": -4.7, "upper_mark_eV": -1.3}}, "states_at_the_fermi_level_per_eV_per_atom": 0.41, "mean_states_per_eV_per_atom_in_ranges_from_the_fermi_level": {"−1.5 to 0 eV": 0.78, "−0.3 to 0 eV": 0.39, "0 to 0.3 eV": 0.7, "0 to 1.5 eV": 0.83}, "shares_at_the_fermi_level_percent": {"Nb 4d": 50, "Ni 3d": 23, "Rh 4d": 12, "the rest": 16}, "states_at_the_fermi_level_per_eV_per_atom_of_its_element": {"Nb 4d": 0.51, "Ni 3d": 0.23, "Rh 4d": 0.24}}, "structure": {"cell": {"a": 6.704, "c": 3.139}, "sites": [["Nb", "4g", 0.1768, 0.6768, 0], ["Ni", "4h", 0.3747, 0.8747, 0.5], ["Rh", "2b", 0, 0, 0.5]], "relaxed_in": "r²SCAN", "starting_structure": "a calculated one from the Alexandria database"}, "ground_state": {"method": "r²SCAN", "program": "our DFT code", "energy_above_hull_meV_per_atom": 27, "magnetic_order": "none"}, "notes_on_the_results": {"notes": ["Within 1.5 eV of the Fermi level the density of states, per eV and atom and averaged over about 0.1 eV, is highest (1.61) at +0.40 eV. It stays above half of that from +0.18 to +0.88 eV. Within 1.5 eV of the Fermi level it is lowest (0.36) at −0.10 eV."]}, "run_times": {"this_property": ["Our DFT code, r²SCAN single point with density of states (10 atoms, 396 k-points, 2,100-point k-mesh for the density of states): 23 s on 16 vCPUs (Intel Xeon)."]}}